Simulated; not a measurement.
{"formula": "Fe2B", "space_group": "I4/mcm", "property": "dilute substitutional solute", "of": {"solute": "Pt"}, "method": {"name": "r²SCAN supercell, relaxed in a fixed cell and corrected for its strain", "program": "dft", "known_error": "In pure non-magnetic metals, plain r²SCAN missed 22 measured heats of solution by 0.13 eV on average and up to 0.5, 32 changes of volume by 0.6 Å³ and up to 3.8, with transition metals' the worst, and 18 bindings with a vacancy by 0.07 eV and up to 0.2, and all three heats at saturation were 0.3 to 0.7 eV too high; no compound was checked; no magnet was checked in this functional."}, "notes": ["Those differ slightly, which adds to the error of any difference between the runs, and can by itself fail a check.", "One atom of Pt took the place of one of Fe or B in a ferromagnetic supercell of 96 atoms that repeats every 10.2 Å, and the atoms were relaxed in the fixed cell. Each of two unlike sites was calculated.", "No site between the atoms was calculated. Each relaxation kept its starting symmetry, so a lower form with less would have been missed. Zero-point motion and the entropy of vibrations are left out.", "The remaining notes are on the crystal's structure and ground state.", "r²SCAN can give a metal moments that are too large, or that the real one lacks, and can choose the wrong order."], "caution": "The crystal's structure or ground state is in some doubt; see the notes after the results.", "structure": {"cell": {"a": 5.09, "c": 4.238}, "sites": [["Fe", "8h", 0.1675, 0.6675, 0], ["B", "4a", 0, 0, 0.25]], "relaxed_in": "r²SCAN", "starting_structure": "a measured one from the Crystallography Open Database"}, "values": {"replaces": "Fe", "heat_of_solution_from_its_element_eV": 0.21, "chemical_potential_of_the_replaced_atom_for_that_heat_from_its_element_eV": -0.19, "heat_of_solution_at_saturation_eV": 0.71, "change_of_volume_Å3_per_solute_atom": 5.2, "solute_moment_μB": 0.2}, "ground_state": {"method": "r²SCAN", "program": "dft", "energy_above_hull_meV_per_atom": 0, "magnetic_order": "ferromagnetic"}, "notes_on_the_results": {"notes": ["Its heat of solution on Fe is 0.21 eV, counted from fcc Pt (space group Fm-3m). That is for the growth of the host that favours the solute most, with a chemical potential, counted from the element at 0 K, of −0.19 eV for Fe, in equilibrium with solid Fe₃B₂ from OQMD. It would be 2.90 eV on B, in the growth that favours each. At saturation the heat on Fe is 0.71 eV, with chemical potentials, counted from the elements at 0 K, of −0.50 eV for Pt and −0.19 eV for Fe, in equilibrium with solid Fe₃B₂ from OQMD and solid FePt from the Materials Project. The higher that is, the less dissolves.", "Relaxing moves the nearest atoms: 4 B by 0.08 Å outwards on average; 3 Fe by 0.08 Å outwards on average. By the cell's stress and the host's bulk modulus, each atom of Pt would swell the crystal by 5.2 Å³, or 57% of a mean atom's volume. For the fixed cell's strain, 0.02 eV has been taken off its energy there. The Pt has a moment of 0.24 μB, along the host's. It changes the crystal's net moment by −2.31 μB.", "The remaining notes are on the crystal's structure and ground state.", "Learned potentials relaxed some other structures of this formula and put them higher, and DFT didn't calculate them, so one may still be lower."]}, "run_times": {"this_property": ["Choice of a supercell: 2 s on 16 vCPUs (Intel Xeon).", "r²SCAN single point, 8 runs (spin-polarised): from 48 s (6 atoms, 3,200 k-points) to 9.8 min (96 atoms, 200 k-points) on 16 vCPUs, summing to 24 min.", "r²SCAN relaxation in a fixed cell, 4 runs (96 atoms, 16 k-points, spin-polarised): from 93 s to 2.6 min (both of those: 5 steps) on 16 vCPUs (AMD EPYC), summing to 8.4 min.", "r²SCAN single point (96 atoms, 16 k-points, spin-polarised): 3.5 min on 16 vCPUs (AMD EPYC).", "Together these used 9.7 vCPU-hours.", "Its runs, timed or not, include those on the perfect crystal, but not any shared ones behind its elements' energies and its competing phases."]}}